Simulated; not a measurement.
{"formula": "CuAlSe2", "space_group": "I-42d", "property": "electric field gradients and quadrupole couplings", "method": {"name": "r²SCAN", "program": "dft", "known_error": "In our tests on 74 crystals, 83 quadrupole couplings of various elements lay typically 10% from the measured ones, and within 25% four times in five, though small ones can be far off."}, "notes": ["The gradients are for atoms at rest. Vzz is the tensor's principal value of largest size. A coupling is the size of eQVzz/h, for the isotope's tabulated quadrupole moment Q (Stone, IAEA, INDC(NDS)-0833, 2021).", "The remaining notes are on the crystal's structure and ground state.", "r²SCAN puts Cu's and Ag's filled d levels too high, so such a compound's gap is typically 0.6 to 1.1 eV too narrow, and can close."], "caution": "Some of these results are doubtful; see the notes after them.", "values": {"sites": {"Cu": {"Vzz_1e21_V_per_m2": 0.76, "asymmetry": 0.0, "Vzz_axis": "along c", "isotope": "63Cu", "quadrupole_coupling_size_MHz": 4.05, "highest_NQR_line_MHz": 2.02}, "Al": {"Vzz_1e21_V_per_m2": -0.164, "asymmetry": 0.0, "isotope": "27Al", "quadrupole_coupling_size_MHz": 0.58, "highest_NQR_line_MHz": 0.174}, "Se": {"Vzz_1e21_V_per_m2": -10.2, "asymmetry": 0.82}}}, "structure": {"cell": {"a": 5.595, "c": 11.046}, "sites": [["Cu", "4a", 0, 0, 0], ["Al", "4b", 0, 0, 0.5], ["Se", "8d", 0.2526, 0.25, 0.125]], "relaxed_in": "r²SCAN", "starting_structure": "a measured one from the Crystallography Open Database"}, "ground_state": {"method": "r²SCAN", "program": "dft", "energy_above_hull_meV_per_atom": 0, "magnetic_order": "none"}, "notes_on_the_results": {"notes": ["By Löwdin's projections, Cu's d orbitals hold 9.86 electrons, and dxy + dx²−y² − (dxz + dyz)/2 − dz² is 0.00, with z along the axis of Vzz. These counts move charge from anions to cations, so they compare only between sites with like neighbours, and to about 0.03 electron. A positive imbalance makes Vzz more positive, but uneven p orbitals, which aren't counted, often outweigh it.", "Where the asymmetry is near 1, Vzz's sign and axis say little."]}, "run_times": {"this_property": ["r²SCAN single point with electric field gradients (8 atoms, 245 k-points): 10 s on 4 vCPUs (AMD EPYC).", "r²SCAN single point (8 atoms, 245 k-points): 9 s on 4 vCPUs (AMD EPYC).", "Together these used 76 vCPU-seconds."]}}